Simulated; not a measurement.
{"formula": "Na4Sn4(C2O4)3F6", "space_group": "P-1", "property": "band gap", "method": {"name": "HSE06, without phonons or spin–orbit coupling, but for the values that name the coupling", "program": "dft", "known_error": "In our tests on 31 oxides and halides of Zn, Cd, Ga, In, Ge, Sn or Sb, HSE06's gap was nearly always narrower than the measured one, by 0.55 eV on average."}, "notes": ["The change that spin–orbit coupling makes to the gap is from HSE06 made self-consistent with it.", "Coordinates of k are in the reciprocal axes of the conventional cell."], "structure": {"cell": {"a": 5.979, "b": 8.754, "c": 9.195, "alpha": 68.66, "beta": 81.16, "gamma": 83.06}, "sites": [["Na", "2i", 0.1471, 0.2584, 0.129], ["Na", "2i", 0.2815, 0.9498, 0.9295], ["Sn", "2i", 0.1512, 0.4276, 0.6889], ["Sn", "2i", 0.1723, 0.8586, 0.3695], ["C", "2i", 0.4041, 0.5023, 0.2209], ["C", "2i", 0.4038, 0.6038, 0.8393], ["C", "2i", 0.4164, 0.0774, 0.483], ["O", "2i", 0.2057, 0.4792, 0.2104], ["O", "2i", 0.2019, 0.578, 0.8286], ["O", "2i", 0.2483, 0.0791, 0.4133], ["O", "2i", 0.4575, 0.1897, 0.5252], ["O", "2i", 0.4639, 0.6026, 0.274], ["O", "2i", 0.4548, 0.7025, 0.8941], ["F", "2i", 0.0663, 0.9588, 0.7512], ["F", "2i", 0.1108, 0.2253, 0.8946], ["F", "2i", 0.3644, 0.9645, 0.1568]], "relaxed_in": "r²SCAN", "starting_structure": "a measured one from the Crystallography Open Database"}, "values": {"band_gap_eV": 3.35, "gap_type": "direct", "valence_top_at": "zone-boundary point k = (0, 0.5, 0.5)", "conduction_bottom_at": "zone-boundary point k = (0, 0.5, 0.5)", "least_direct_gap_eV": 3.35, "band_gap_with_spin_orbit_eV": 3.34, "least_direct_gap_with_spin_orbit_eV": 3.34}, "ground_state": {"method": "r²SCAN", "program": "dft", "energy_above_hull_meV_per_atom": 114, "band_gap_eV": 2.55, "band_gap_with_spin_orbit_eV": 2.55, "magnetic_order": "none"}, "run_times": {"this_property": ["HSE06 single point with band energies (32 atoms, 24 k-points, bands at 5 k-points): 49 s on 32 vCPUs (AMD EPYC).", "HSE06 single point with band energies (32 atoms, 12 k-points, bands at 2 k-points): 24 s on 16 vCPUs (AMD EPYC).", "HSE06+SOC single point with band energies (32 atoms, 12 k-points, bands at 2 k-points): 1.8 min on 32 vCPUs (AMD EPYC).", "Together these used 90 vCPU-minutes."]}}